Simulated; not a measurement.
{"formula": "Sc3NiIr", "space_group": "Pmmn", "property": "Bader charges", "method": {"name": "r²SCAN, with Bader's analysis of the density", "program": "our DFT code", "known_error": "In our tests on over 100 crystals, our DFT code's and VASP's mean charges of an element differed by 0.01 e in the median, and by about 0.3 e at most, in perchlorates, where our DFT code's match a calculation with all the electrons."}, "notes": ["Sites are numbered by element in the order of the structure's list, and are given only where an element's atoms differ by 0.05 e or more.", "A Bader charge is not an oxidation state: in a salt it's usually smaller, and in an alloy it also counts how the atoms share the space.", "Our own script averages the atoms' charges, and gives any maximum of the density on a bond between two like atoms of a non-metal or metalloid to those atoms.", "Electrons between the atoms, as in an electride, count as an atom's unless the density has a maximum there.", "The values leave out spin–orbit coupling."], "structure": {"origin_choice": 2, "cell": {"a": 4.281, "b": 7.735, "c": 5.56}, "sites": [["Sc", "2a", 0.25, 0.25, 0.2492], ["Sc", "4e", 0.25, 0.0463, 0.7443], ["Ni", "2b", 0.25, 0.75, 0.0174], ["Ir", "2b", 0.25, 0.75, 0.4584]], "relaxed_in": "r²SCAN", "starting_structure": "a calculated one from the Alexandria database"}, "values": {"mean_charges_e": {"Sc": 1.44, "Ni": -1.7, "Ir": -2.62}, "charges_of_unlike_sites_e": {"Sc1": 1.33, "Sc2": 1.5}, "mean_basin_volumes_Å3": {"Sc": 12.1, "Ni": 24.2, "Ir": 31.6}}, "ground_state": {"method": "r²SCAN", "program": "our DFT code", "energy_above_hull_meV_per_atom": 82, "magnetic_order": "none"}, "run_times": {"this_property": ["Our DFT code, r²SCAN single point with Bader charges (10 atoms, 490 k-points): 66 s on 4 vCPUs (Intel Xeon)."]}}